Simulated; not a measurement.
{"formula": "ZrNiH3", "space_group": "Cmcm", "property": "orbital make-up of the electronic states", "method": {"name": "r²SCAN, with Löwdin's projections of the states", "program": "our DFT code", "known_error": "In our tests on 61 crystals, our DFT code and VASP agreed within 0.05 eV on a centre and 1 point on a share nine times in ten, but another choice of orbitals often changes a share by 10 to 60% of itself, and typically moves a centre by 0.1 eV, or by 0.3 for an early metal's d and 0.7 for a metal's p."}, "notes": ["Our DFT code projects the states on free atoms' orbitals, made orthogonal by Löwdin's method, and our own script averages over energy, so counts and shares are approximate.", "A shell's centre is the mean energy of the middle 80% of its filled states, over all its element's atoms, and its marks are the means around their 10% and 90% points. Its count includes its share of the bonds, so a formally empty shell has one too.", "Energies are from the Fermi level, and states are counted down to −12 eV, or −17 for Zr 4d. A shell may have gaps between its marks, so its centre is a mean and needn't be a level. Weight in a distant band can pull a mark far out, and the centre too.", "Densities of states are of both spins, and are converged to about 5%, except beside narrow peaks and in dips. Those at the Fermi level are averaged over about 0.1 eV, so beside a steep edge they take in its tail.", "The rest of the states lies in shells that aren't named, such as most elements' outer s, or in no orbital, as between the atoms. Most metals' empty p shells aren't projected on, so their neighbours' counts and shares take in part of that weight."], "structure": {"cell": {"a": 3.503, "b": 10.458, "c": 4.3}, "sites": [["Zr", "4c", 0, 0.1386, 0.25], ["Ni", "4c", 0, 0.4306, 0.25], ["H", "4c", 0, 0.9308, 0.25], ["H", "8f", 0, 0.3133, 0.501]], "relaxed_in": "r²SCAN", "starting_structure": "a calculated one from the Materials Project"}, "values": {"filled_shells": {"Zr 4d": {"electrons_per_atom": 3.2, "centre_eV": -3.61, "lower_mark_eV": -7.4, "upper_mark_eV": -0.5}, "Ni 3d": {"electrons_per_atom": 8.9, "centre_eV": -2.21, "lower_mark_eV": -4.2, "upper_mark_eV": -0.8}, "H 1s": {"electrons_per_atom": 1.2, "centre_eV": -6.74, "lower_mark_eV": -8.9, "upper_mark_eV": -3.6}}, "states_at_the_fermi_level_per_eV_per_atom": 0.25, "mean_states_per_eV_per_atom_in_ranges_from_the_fermi_level": {"−1.5 to 0 eV": 0.4, "−0.3 to 0 eV": 0.32, "0 to 0.3 eV": 0.23, "0 to 1.5 eV": 0.23}, "shares_at_the_fermi_level_percent": {"Zr 4d": 49, "Ni 3d": 42, "H 1s": 5, "the rest": 5}, "states_at_the_fermi_level_per_eV_per_atom_of_its_element": {"Zr 4d": 0.61, "Ni 3d": 0.52, "H 1s": 0.019}}, "ground_state": {"method": "r²SCAN", "program": "our DFT code", "energy_above_hull_meV_per_atom": 0, "magnetic_order": "none"}, "notes_on_the_results": {"notes": ["Within 1.5 eV of the Fermi level the density of states, per eV and atom and averaged over about 0.1 eV, is highest (0.58) at −0.75 eV. It stays above half of that from −0.93 to −0.08 eV. Within 1.5 eV of the Fermi level it is lowest (0.16) at +0.55 eV."]}, "run_times": {"this_property": ["Our DFT code, r²SCAN single point with density of states (10 atoms, 968 k-points, 6,000-point k-mesh for the density of states): 18 s on 16 vCPUs (AMD EPYC)."]}}